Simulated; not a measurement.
{"formula": "Nb3SeICl6", "space_group": "P3m1", "property": "spin–orbit splittings at the band edges", "method": {"name": "r²SCAN with spin–orbit coupling", "program": "dft", "known_error": "In our tests on 11 semiconductors with no atom heavier than tellurium, r²SCAN's split-off energies were typically 5% under the measured ones (in Carrier and Wei, arXiv:cond-mat/0403409), while its gaps are usually too narrow, and its spin splittings have had only one test against measurement (Sakano et al., arXiv:1205.3005)."}, "notes": ["The bands, and so the gap, were made self-consistent with spin–orbit coupling, with no atom moved.", "Coordinates of k are in the reciprocal axes of the conventional cell."], "caution": "Some of these results are doubtful; see the notes after them.", "structure": {"cell": {"a": 6.973, "c": 6.335}, "sites": [["Nb", "3d", 0.1368, 0.8632, 0], ["Se", "1a", 0, 0, 0.3019], ["I", "1b", "1/3", "2/3", 0.7212], ["Cl", "3d", 0.499, 0.501, 0.2023], ["Cl", "3d", 0.8351, 0.1649, 0.756]], "relaxed_in": "r²SCAN+rVV10", "starting_structure": "a calculated one, made by putting other elements into a structure from the Materials Project or the Crystallography Open Database and relaxing it with the learned potential PET-OMat"}, "values": {"r²SCAN_gap_without_the_coupling_eV": 0.95, "r²SCAN_gap_with_the_coupling_eV": 0.94, "valence_top_at": "near k = (0.46, 0.04, 0.04)", "conduction_bottom_at": "M", "valence_spin_splitting_meV": 8, "valence_spin_splitting_coefficient_α_eV_Å": 0.09, "conduction_spin_splitting_meV": 0, "conduction_spin_splitting_coefficient_α_eV_Å": "under 0.05"}, "ground_state": {"method": "r²SCAN+rVV10", "program": "dft", "energy_above_hull_meV_per_atom": 7, "magnetic_order": "none"}, "notes_on_the_results": {"notes": ["r²SCAN's gap with the coupling, 0.94 eV, is well under HSE06's with spin–orbit coupling, 1.63, which can make the spin splittings many times too large.", "Without the coupling, neither edge is a threefold level that lies clear of the other bands, so no split-off energy is given.", "Spins at the valence edge: the band's two branches lie 8.3 meV apart. The edge lies 0.060 Å⁻¹ from M, where time reversal makes them meet, and 1.7 meV higher than the band there. Near M they part by 2αk, with a linear coefficient α of 0.09 eV Å along [0 1 0], 0.06 roughly along [1 1 −3], and next to nothing at right angles to both. The spins mix Rashba's pattern with Dresselhaus's. Their component along any one axis makes up at most 72% of their squared length, with each direction of k weighted by its splitting squared. The points that are equivalent to it, or nearly, have other axes, and over them all the share is 65%. Rashba's pattern makes up 15% of the spins' squared length, with the same weights.", "Spins at the conduction edge: the band's two branches lie within 1 meV of each other. Near M they have no splitting that is linear in k, or one with a coefficient under 0.05 eV Å. The fit gives about 0.038, which is too small to be resolved here.", "The remaining notes are on the crystal's structure and ground state.", "At its size, the gap in r²SCAN+rVV10 is typically 20 to 40% too narrow, by our tests, and can be under half the real one."]}, "run_times": {"this_property": ["r²SCAN single point, 2 runs (11 atoms): 16 s (162 k-points) and 18 s (48 k-points) on 4 vCPUs (Intel Xeon).", "r²SCAN single point with band energies (11 atoms, 5×5×5 k-mesh, bands at 75 k-points): 23 s on 16 vCPUs (Intel Xeon).", "r²SCAN single point with band energies (11 atoms, 5×5×5 k-mesh, bands at 25 k-points): 17 s on 4 vCPUs (Intel Xeon).", "r²SCAN+SOC single point with band energies (11 atoms, 80 k-points, with a search for the band edges over many further k-points): 23 s on 16 vCPUs (AMD EPYC).", "Together these used 16 vCPU-minutes."]}}